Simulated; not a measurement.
{"subject": "A step of wet etching: the Ge–H bond of GeH₂(SiH₃)–H, attacked in water by water, helped by NH₃, with 3 further water molecules", "context": "The cluster is a free molecule that stands for one site of SiGe, with no lattice to hold it. The etchant is met in ammonia and the SC-1 clean. Clusters and etchants are crossed systematically, so this needn't be a workable etch, and one step's rate isn't a film's etch rate.", "cluster_smiles": "[SiH3][GeH2:1][H:2]", "etchant_smiles": "[OH2:3].N", "numbered_atoms": "1 is the centre, 2 leaves it, and 3 or an atom like it attacks. Protons on N, O, S and halogens are free to move, so the names are of the starting forms.", "total_charge": 0, "method": {"search": "A learned potential (OrbMol-v2), with a correction for the solvent that we fitted to DFT, searched at random for the complexes, intermediates and saddles, with protons passing directly or by way of the other molecules. It kept only paths on which the named etchant breaks the named bond, though a water may bind the centre too, and which leave the cluster's other bonds whole. So an attack by another of the molecules, on another bond or on a capping group may be faster. Most of that search ran on a quicker network that we taught to copy the potential, which then refined the lowest. All structures are closed shells, so no path by way of radicals, or of the solid's own electrons and holes, was searched.", "structures_and_vibrations": "B3LYP-D4 in PySCF, in a C-PCM continuum of water with SMD's radii (but at least 2 Å for metals), then converged the lowest candidates, followed each saddle downhill to both its ends by relaxations in short steps, and gave the vibrations, by differences of its forces. Its basis is def2-SVP on H to F, and def2-TZVP on heavier atoms without the main groups' f functions, with diffuse functions on N, chalcogens and halogens. Every structure, vibration and energy here is from DFT or beyond. ", "energies": "Final energies are single points by PySCF, in the def2-TZVPD basis with density fitting, in SMD's continuum of water at 25 °C, with SMD18's radii for Br and I and at least 2 Å for each metal. Elements past Kr have def2's scalar-relativistic core potentials, and there is no other relativity, no spin–orbit coupling and no counterpoise correction. The second continuum is C-PCM, with 1.2 times the van der Waals radii (1.32 Å for H, and at least 2.4 Å for metals) and no surface tensions. The values in a vacuum are on the same structures. There most ions with two or more negative charges don't bind their last electrons, which only the basis holds in. CCSD(T) is a composite estimate of its basis limit in a vacuum, with ωB97M-V's solvation energy added: Hartree–Fock in quadruple zeta, MP2's correlation extrapolated from triple and quadruple zeta (both by PySCF), and Psi4's DLPNO-CCSD(T) less its local MP2 in triple zeta, with its normal cut-offs, but for a tight one on pairs and looser ones on triples. The bases are jun-cc-pV(n+d)Z for H, B to F and Al to Cl, cc-pwCVnZ for the d block, and aug-cc-pwCVnZ less its highest diffuse shell for the heavier p block, with core potentials from Cu on. The d block's outer cores and the heavier p block's d shells are correlated, and other cores are frozen. On 14 small reactions of ours, the local approximation was 0.014 eV (0.6% of their mean size) from canonical CCSD(T) on average, and at most 0.04 eV (3%), and bound every complex a little too weakly.", "charges_and_bond_orders": "Charges, Wiberg's bond orders (both in intrinsic atomic orbitals) and frontier levels are ωB97M-V's in SMD. Atoms are numbered by their lines in that point's own structure, and angles are in degrees.", "free_energies": "A free energy adds to each method's energy the zero-point and thermal terms of a rigid rotor and harmonic oscillator, with Grimme's free-rotor entropy for soft modes, at 1 mol/L. Each state is the lowest arrangement that was found for it, with no symmetry number or entropy of conformers, so values are for one bond. Changes of conformer and of hydrogen bonds, the moves of protons away from an intermediate's centre or within the reactants' and products' complexes, and a metal's uptake of water are all taken to be fast.", "barriers_and_rates": "The barrier is the largest rise in free energy along the path, from the separate reactants, their complex, or any intermediate that is reached before that rise's top. B3LYP-D4, with estimated thermal terms, judges which minima off the path are so reached. But where such a minimum seemed deep enough to raise the barrier, and its way in lay within about 30 kJ/mol of that top, ωB97M-V at 25 °C settles it for all methods. Every method's barrier is along the path that is lowest by ωB97M-V, which needn't be its own lowest. Rates are Eyring's, with no tunnelling or recrossing. The continuum is that of pure water at 25 °C at every temperature, which is a rough stand-in for a hot or concentrated bath, and its own entropy is counted in the energy. Bringing molecules together costs a gas's entropy here, so a barrier from the separate reactants probably grows too fast with temperature, by roughly 15 kJ/mol in 100 K, and these rates give no reliable activation energy."}, "known_errors": "These calculations missed their check against measurements, in every method. On 31 measured rates of molecules in water, ωB97M-V's barriers are 13 kJ/mol (17%) off on average, which is over a hundredfold in rate. It orders 49 of 53 clearly different pairs of molecules' rates rightly, but its differences are about as far off as the measured ones are large. Against 19 etch rates of Si, Ge and their compounds, each taken as one site's barrier, it's 27 kJ/mol (30%) off, and orders only 16 of 21 clear pairs rightly, so it doesn't predict selectivities. Its 22 activation energies are 30 kJ/mol (51%) too low on average. No molecule tested an oxidation, fluoride's attack on Si, or any bond of Si or Ge but Si–O, and nothing tested HfO₂, ZrO₂, a low-k film or any III–V compound but AlN. For bonds of Ge, ωB97M-V rightly makes SiGe slower than Si in TMAH, but with a barrier 40 kJ/mol (46%) too high. That of Ge in H₂O₂ is 57 (83%) too high, which wrongly makes it slower than Si there, though it really etches far faster. Water's own path also runs in such a bath, so a barrier above water's doesn't mean that this etchant slows the step. In our own tests, three new searches in place of the one, with an earlier and less thorough way of following them up, moved 102 barriers by 4 kJ/mol (6%) on average, 13 of them by over 10, and by at most 26. Converging and vibrating the structures again in a triple-zeta basis on every atom moved 21 smaller cases' barriers by 1.2 kJ/mol (1.4%) on average, and by at most 4. The forces leave out the grid's response. Adding it, on a finer grid, moved 34 structures' free energies by 0.3 kJ/mol on average (0.4% of a typical barrier), and by at most 3.", "separate_reactants": {"about": "The zero of every level is the cluster alone at 1 mol/L, and the etchant together with its waters at 1 mol/L, each in the continuum.", "cluster": {"centre": "Ge2", "centre's_charge": 0.23, "centre's_neighbours": [{"atoms": "Ge2–H6", "group": "H, which leaves", "length_ang": 1.542, "bond_order": 0.97, "charge": -0.09}, {"atoms": "Ge2–Si1", "group": "SiH₃", "length_ang": 2.39, "bond_order": 1.01, "charge": 0.43, "angle_from_the_leaving_atom": 111}, {"atoms": "Ge2–H7", "group": "H", "length_ang": 1.542, "bond_order": 0.97, "charge": -0.09, "angle_from_the_leaving_atom": 108}, {"atoms": "Ge2–H8", "group": "H", "length_ang": 1.542, "bond_order": 0.97, "charge": -0.09, "angle_from_the_leaving_atom": 108}], "highest_filled_eV": -10.049, "lowest_empty_eV": 1.314}, "etchant_with_its_waters": {"molecules": "NH₃ + 4 H₂O", "highest_filled_eV": -10.638, "imaginary_modes_counted_as_real_per_cm": ["34i"]}}, "mechanism": "direct: no adduct of the new group was found to lie on the path", "lowest_path_found": [{"point": "the reactants' complex", "molecules": "GeSiH₆ + NH₃ + 4 H₂O", "free_energy_at_25_C_kJ_per_mol": {"ωB97M-V": 30.5, "PBE0-D3(BJ)": 28.4, "r²SCAN-D4": 30.6, "LC-ωPBE-D3(BJ)": 29.3, "ωB97M-V in C-PCM": 39.9}, "energy_without_thermal_terms_by_ωB97M-V_kJ_per_mol": -19.8, "centre": "Ge2", "centre's_charge": 0.23, "centre's_neighbours": [{"atoms": "Ge2–H3", "group": "H, which leaves", "length_ang": 1.543, "bond_order": 0.97, "charge": -0.09}, {"atoms": "Ge2–Si1", "group": "SiH₃", "length_ang": 2.389, "bond_order": 1.01, "charge": 0.42, "angle_from_the_leaving_atom": 111}, {"atoms": "Ge2–H12", "group": "H", "length_ang": 1.544, "bond_order": 0.97, "charge": -0.09, "angle_from_the_leaving_atom": 108}, {"atoms": "Ge2–H13", "group": "H", "length_ang": 1.543, "bond_order": 0.97, "charge": -0.08, "angle_from_the_leaving_atom": 108}]}, {"point": "saddle 1", "what": "Between the two ends of its descents, Ge2–O4 forms, Ge2–H3 breaks, H16 moves from O4 to N5 and H17 moves from N5 to H3.", "unstable_mode_per_cm": "1126i", "that_mode_mostly_changes": ["H3–H17", "N5–H17"], "free_energy_at_25_C_kJ_per_mol": {"ωB97M-V": 146.8, "PBE0-D3(BJ)": 136.2, "r²SCAN-D4": 128.4, "LC-ωPBE-D3(BJ)": 145.2, "ωB97M-V in C-PCM": 156.2}, "energy_without_thermal_terms_by_ωB97M-V_kJ_per_mol": 108.6, "centre": "Ge2", "centre's_charge": 0.56, "centre's_neighbours": [{"atoms": "Ge2–H3", "group": "H, which leaves", "length_ang": 2.184, "bond_order": 0.21, "charge": -0.34}, {"atoms": "Ge2–Si1", "group": "SiH₃", "length_ang": 2.384, "bond_order": 0.97, "charge": 0.41, "angle_from_the_leaving_atom": 75}, {"atoms": "Ge2–O4", "group": "OH", "length_ang": 1.913, "bond_order": 0.58, "charge": -0.9, "hydrogen_bonds_accepted": 1, "angle_from_the_leaving_atom": 174}, {"atoms": "Ge2–H12", "group": "H", "length_ang": 1.533, "bond_order": 0.94, "charge": -0.1, "angle_from_the_leaving_atom": 81}, {"atoms": "Ge2–H13", "group": "H", "length_ang": 1.541, "bond_order": 0.94, "charge": -0.1, "angle_from_the_leaving_atom": 83}], "other_changing_bonds": [{"atoms": "H3–H17", "length_ang": 1.082, "bond_order": 0.39}, {"atoms": "N5–H17", "length_ang": 1.255, "bond_order": 0.48}], "other_imaginary_modes_counted_as_real_per_cm": ["8i"]}, {"point": "the products' complex", "molecules": "GeSiH₆O + NH₃ + H₂ + 3 H₂O", "free_energy_at_25_C_kJ_per_mol": {"ωB97M-V": 28.5, "PBE0-D3(BJ)": 32.0, "r²SCAN-D4": 23.5, "LC-ωPBE-D3(BJ)": 29.5, "ωB97M-V in C-PCM": 31.5}, "energy_without_thermal_terms_by_ωB97M-V_kJ_per_mol": 2.0, "centre": "Ge2", "centre's_charge": 0.63, "centre's_neighbours": [{"atoms": "Ge2–H3", "group": "H₂, which leaves", "length_ang": 3.764, "bond_order": 0, "charge": -0.01}, {"atoms": "Ge2–Si1", "group": "SiH₃", "length_ang": 2.391, "bond_order": 0.99, "charge": 0.42}, {"atoms": "Ge2–O7", "group": "OH", "length_ang": 1.833, "bond_order": 0.73, "charge": -0.83, "hydrogen_bonds_accepted": 2}, {"atoms": "Ge2–H12", "group": "H", "length_ang": 1.543, "bond_order": 0.94, "charge": -0.1}, {"atoms": "Ge2–H13", "group": "H", "length_ang": 1.544, "bond_order": 0.94, "charge": -0.1}]}], "barrier": {"at_25_C_kJ_per_mol": {"ωB97M-V": 146.8, "PBE0-D3(BJ)": 136.2, "r²SCAN-D4": 128.4, "LC-ωPBE-D3(BJ)": 145.2, "ωB97M-V in C-PCM": 156.2}, "range_over_the_methods_kJ_per_mol": 27.8, "that_range_as_percent_of_ωB97M-V's_barrier": 19, "by_ωB97M-V_it_runs": "from the separate reactants to saddle 1", "its_parts_by_ωB97M-V_kJ_per_mol": {"energy_in_a_vacuum": 165.1, "the_continuum": -56.4, "zero_point_energy": -7.3, "thermal_enthalpy": 1.2, "minus_T_times_entropy": 44.2}, "the_same_rise_by_the_structures'_B3LYP-D4_kJ_per_mol": 150.3}, "rates": [{"celsius": 25, "barrier_by_ωB97M-V_kJ_per_mol": 146.8, "log10_of_the_rate_per_second_with_1_mol_per_L_of_etchant": {"ωB97M-V": -12.9, "PBE0-D3(BJ)": -11.1, "r²SCAN-D4": -9.7, "LC-ωPBE-D3(BJ)": -12.6, "ωB97M-V in C-PCM": -14.6}, "log10_of_the_dilute_rate_constant_from_the_separate_reactants_by_ωB97M-V_L_per_mol_s": -12.9}, {"celsius": 80, "barrier_by_ωB97M-V_kJ_per_mol": 155.5, "log10_of_the_rate_per_second_with_1_mol_per_L_of_etchant": {"ωB97M-V": -10.1, "PBE0-D3(BJ)": -8.6, "r²SCAN-D4": -7.4, "LC-ωPBE-D3(BJ)": -9.9, "ωB97M-V in C-PCM": -11.5}}], "net_reaction": {"about": "That bond's reaction with the neutral reagent, between separate molecules in the continuum with no explicit water, each at 1 mol/L but for water, which is pure. Against eight measured equilibria, ωB97M-V's net reactions are 28 kJ/mol (109%) too favourable for the four in which HF replaces a borate's OH, and 6 (47%) off on average for the rest.", "smiles": "O + [SiH3][GeH3] >> [H][H] + [OH][GeH2][SiH3]", "free_energy_at_25_C_kJ_per_mol": {"ωB97M-V": 6.1, "PBE0-D3(BJ)": 12.2, "r²SCAN-D4": 2.9, "LC-ωPBE-D3(BJ)": 10.1, "CCSD(T)": 9.8, "ωB97M-V in C-PCM": 3.0}, "energy_without_thermal_terms_by_ωB97M-V_kJ_per_mol": 19.5}, "other_saddles_or_held_points": {"about": "These are the structures' own B3LYP-D4 energies, with no thermal terms, above the reactants' complex. None is on the paths above.", "list": [{"between": ["the reactants' complex", "an adduct"], "is_a_saddle": true, "energy_kJ_per_mol": 118.2, "changing_bonds_ang": ["Ge–O 2.35"]}, {"between": ["the products' complex", "an intermediate with the bond broken and a new group on the centre"], "is_a_saddle": true, "energy_kJ_per_mol": 123.5, "changing_bonds_ang": ["H–H 1.10", "N–H 1.25"]}, {"between": ["an intermediate with the bond broken and a new group on the centre", "an adduct"], "is_a_saddle": false, "energy_kJ_per_mol": 138.0, "changing_bonds_ang": ["Ge–H 3.11"]}, {"between": ["the reactants' complex", "an intermediate with the bond broken and a new group on the centre"], "is_a_saddle": false, "energy_kJ_per_mol": 139.8, "changing_bonds_ang": ["Ge–H 3.51"]}]}, "starts_in_the_search": 9720, "series": ["Ge–H, with H or SiH₃ on the centre, in which what changes is the number of SiH₃ groups on the centre", "Ge(SiH₃)–H, with H or OH on the centre, in which what changes is the number of OH groups on the centre", "Ge(SiH₃)–H, with H or F on the centre, in which what changes is the number of F groups on the centre", "GeH₂(SiH₃)–H with each etchant"], "structures_ang": {"the separate cluster": ["Si -0.064 -1.006 -0.659", "Ge 0.063 0.990 0.649", "H -1.444 -1.201 -1.174", "H 0.865 -0.924 -1.816", "H 0.305 -2.189 0.162", "H -0.323 2.220 -0.197", "H 1.495 1.201 1.182", "H -0.896 0.911 1.854"], "the reactants' complex": ["Si -0.929 -0.190 2.038", "Ge -0.951 -2.462 1.299", "H 0.442 -3.106 1.451", "O -1.257 -0.007 -1.902", "N 2.660 -0.912 0.373", "O 1.398 0.528 -1.543", "O -2.201 2.315 -0.789", "O 0.538 3.064 -0.693", "H 0.034 0.615 1.250", "H -2.282 0.405 1.901", "H -0.534 -0.136 3.470", "H -1.364 -2.567 -0.184", "H -1.956 -3.290 2.128", "H -0.281 0.109 -1.778", "H -1.473 -0.835 -1.445", "H 2.695 -0.385 1.249", "H 2.171 -1.787 0.579", "H 3.625 -1.161 0.141", "H 1.889 -0.022 -0.842", "H 1.944 0.485 -2.343", "H -1.950 1.447 -1.195", "H -2.696 2.781 -1.479", "H -0.431 2.907 -0.698", "H 0.910 2.203 -0.989"], "saddle 1": ["Si 0.068 -0.992 -2.034", "Ge -0.432 0.994 -0.814", "H -1.379 -0.608 0.330", "O 0.552 2.361 -1.721", "N -3.092 -0.016 1.804", "O 0.504 -1.412 1.901", "O 2.889 -0.485 0.818", "O 3.118 1.348 -1.331", "H 0.857 -1.932 -1.199", "H 0.847 -0.701 -3.270", "H -1.199 -1.658 -2.435", "H 0.222 1.245 0.550", "H -1.877 1.521 -0.920", "H 0.323 2.401 -2.663", "H -0.249 -1.137 1.321", "H -3.952 0.190 1.287", "H -2.172 -0.335 1.013", "H -2.824 0.815 2.340", "H 0.477 -2.382 1.888", "H 2.029 -0.803 1.187", "H 2.967 0.730 -0.584", "H 3.363 -0.119 1.579", "H -3.279 -0.781 2.459", "H 2.238 1.756 -1.506"], "the products' complex": ["Si 2.141 -1.356 1.516", "Ge 0.417 -1.749 -0.093", "H 0.251 0.462 -3.135", "O 1.068 1.990 -0.533", "N -2.568 -0.257 -1.923", "O -1.310 0.691 2.295", "O -0.529 -0.180 -0.161", "O 0.910 2.437 2.252", "H 2.971 -2.581 1.650", "H 3.000 -0.231 1.071", "H 1.539 -1.028 2.833", "H 0.941 -2.022 -1.518", "H -0.578 -2.857 0.314", "H 0.485 1.190 -0.463", "H 1.927 1.645 -0.818", "H -3.463 -0.502 -1.493", "H -2.404 -0.937 -2.670", "H 0.280 0.386 -3.892", "H -1.214 -0.064 2.895", "H -1.075 0.333 1.399", "H -1.301 -0.219 -0.827", "H -2.699 0.651 -2.378", "H 1.071 2.354 1.286", "H 0.140 1.844 2.395"]}, "run_times": ["search by a learned potential (OrbMol-v2) plus a model of solvation (24 atoms): 779 s on 32 vCPUs (AMD EPYC).", "convergence of saddles, with the descents to their ends, by B3LYP-D4 in C-PCM water, in PySCF, 6 runs (24 atoms): 302 to 1,302 s each on 8 vCPUs (AMD EPYC).", "relaxation of the lowest candidates by B3LYP-D4 in C-PCM water, in PySCF, 2 runs (24 atoms): 440 to 564 s each on 8 vCPUs (AMD EPYC, Intel Xeon).", "vibrations by B3LYP-D4 in C-PCM water, in PySCF, 3 runs (24 atoms): 510 to 568 s each on 16 vCPUs (AMD EPYC, Intel Xeon).", "def2-TZVPD single points in PySCF, in four functionals in SMD water, and in ωB97M-V also in C-PCM and a vacuum, 13 runs (2 to 24 atoms): 5 to 644 s each on 4 vCPUs (AMD EPYC, Intel Xeon).", "search by a learned potential (OrbMol-v2) plus a model of solvation, 4 runs (2 to 9 atoms): 10 to 30 s each on 4 vCPUs (AMD EPYC).", "relaxation of the lowest candidates by B3LYP-D4 in C-PCM water, in PySCF, 5 runs (2 to 16 atoms): 12 to 155 s each on 4 vCPUs (AMD EPYC).", "vibrations by B3LYP-D4 in C-PCM water, in PySCF, 5 runs (2 to 16 atoms): 4 to 267 s each on 4 vCPUs (AMD EPYC).", "search by a learned potential (OrbMol-v2) plus a model of solvation (16 atoms): 433 s on 16 vCPUs (AMD EPYC)."]}